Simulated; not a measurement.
{"formula": "MgPd2Pt4", "space_group": "C2/m", "property": "Bader charges", "method": {"name": "r²SCAN, with Bader's analysis of the density", "program": "our DFT code", "known_error": "In our tests on over 100 crystals, our DFT code's and VASP's mean charges of an element differed by 0.01 e in the median, and by about 0.3 e at most, in perchlorates, where our DFT code's match a calculation with all the electrons."}, "notes": ["Sites are numbered by element in the order of the structure's list, and are given only where an element's atoms differ by 0.05 e or more.", "A Bader charge is not an oxidation state: in a salt it's usually smaller, and in an alloy it also counts how the atoms share the space.", "Our own script averages the atoms' charges, and gives any maximum of the density on a bond between two like atoms of a non-metal or metalloid to those atoms.", "Electrons between the atoms, as in an electride, count as an atom's unless the density has a maximum there.", "The values leave out spin–orbit coupling."], "values": {"mean_charges_e": {"Mg": 1.64, "Pd": -0.24, "Pt": -0.29}, "charges_of_unlike_sites_e": {"Pt1": -0.21, "Pt2": -0.37}, "mean_basin_volumes_Å3": {"Mg": 5.1, "Pd": 16.3, "Pt": 17.2}}, "structure": {"cell": {"a": 8.683, "b": 3.952, "c": 6.293, "beta": 99.87}, "sites": [["Mg", "2a", 0, 0, 0], ["Pd", "4i", 0.2881, 0, 0.8607], ["Pt", "4i", 0.1432, 0, 0.4256], ["Pt", "4i", 0.4293, 0, 0.2875]], "relaxed_in": "r²SCAN", "starting_structure": "a calculated one from the Alexandria database"}, "ground_state": {"method": "r²SCAN", "program": "our DFT code", "energy_above_hull_meV_per_atom": 58, "magnetic_order": "none"}, "run_times": {"this_property": ["Our DFT code, r²SCAN single point with Bader charges (7 atoms, 810 k-points): 33 s on 4 vCPUs (AMD EPYC)."]}}